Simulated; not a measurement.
{"material": "amorphous SiO₂/largely crystalline HfO₂ with an oxide layer of 75% Ge and 25% Zr", "family": "dipole layers between amorphous silica and largely crystalline hafnia", "design": {"dopant": "Zr", "codopant": "Ge", "share": 75}, "added_cations_1e14_per_cm2": {"Ge": 5.44, "Zr": 1.81}, "method": "Learned potentials made this structure. NEP89 quenched the two films, and PET-MAD relaxed them, and then, with every mass set to 25 u, melted the middle of the stack at 5000 K, held it at 3200 K for 4.5 ps, cooled it to 1400 K in 9 ps and then to 100 K, and relaxed it. r²SCAN at 500 eV (PAW, Γ point, dipole correction) then relaxed it for up to 12 steps, towards 0.12 eV/Å. Atoms tagged 0 stayed where the potentials put them, and those tagged 2 moved as one body. The undoped stacks' and crystalline oxides' values were calculated beforehand in the DFT code, with the same PAW files. A threshold shift is the vacuum step of a blank, which is the same stack with a layer of HfO₂, less this stack's.", "check_against_measurements": "This method missed its check: for six elements, differences between mean shifts were 0.32 V off, where 0.25 was allowed and predicting no change gives 0.44. That supports a large change's direction, and not its size. The other quantities are unchecked. No measured shift was compared for Ge. No measured shift was compared for Zr.", "limits": "There is no silicon channel, gate metal or fixed charge, and the layer was put at the interface by hand. The potentials have no explicit long-range electrostatics. PET-MAD's energies favour large dipoles more than r²SCAN's do, so it probably exaggerates differences between layers. The slab's free faces can set its gap. The melt's height is fixed by an assumed volume for each oxide, which the added thickness mostly repeats.", "note": "This is one small glass. Its step scatters from glass to glass by 0.6 to 1.2 V, depending on the layer, so only the mean of many is a prediction. A state's shares are as the DFT code divides it among the atoms, and another division would give other shares.", "zero_of_the_shifts": "The blank only adds HfO₂ to HfO₂, which should shift nothing, yet its vacuum step lies 0.26 ± 0.05 V from that of the stack with no layer, for an unknown cause. So the zero of these shifts is unsure by about that much, and those from the blank were mostly more negative than the measured ones. This layer's mean shift is negative from the blank and positive from the stack with no layer, so the calculation doesn't show which way it moves a threshold.", "threshold_shift_of_all_cells_V": {"mean": -0.076, "standard_error": 0.07, "cells": 124, "mean_from_the_stack_with_no_layer": 0.179}, "r2SCAN": {"vacuum_step_hafnia_less_silica_eV": -0.892, "slab_gap_eV": 3.36, "highest_filled_state_shares": {"O": 0.95, "Si": 0.0, "Hf": 0.04, "Zr": 0.0, "Ge": 0.01}, "lowest_empty_state_shares": {"O": 0.53, "Si": 0.02, "Hf": 0.12, "Zr": 0.03, "Ge": 0.3}, "threshold_shift_V": -0.797, "largest_force_left_eV_per_angstrom": 0.096, "dopants": {"Ge": {"effective_coordination_number": 4.13, "oxygen_bond_angstrom": 1.775, "share_of_its_oxygens_on_Si": 0.24, "share_of_its_oxygens_on_Hf": 0.57}, "Zr": {"effective_coordination_number": 4.29, "oxygen_bond_angstrom": 2.019, "share_of_its_oxygens_on_Si": 0.5, "share_of_its_oxygens_on_Hf": 0.6}}, "Si_O_Si_bridges": 42, "oxygens_on_one_Si": 12, "O_O_bonds": 0}, "structure_from_the_learned_potentials": {"cell_angstrom": [10.5, 10.5, 29.0], "elements": "O O O O O O O O O Si O O Si Si O Si Si Si O O O O O O O Si O O O O O Si O O O O O O O O O O Si Si Si O Si O O O Si O O O Si Si O O Si Si Si O Si O Si Si O O Si O Si Si O Hf O O O O O O O Hf Hf O O O Hf Hf O Hf O O O Hf Hf O Hf O O O Hf O O O O O O Hf O O O O Hf O O Hf O Hf Hf O O O O Hf O Hf O O O O O Hf O Hf Hf O Hf Hf O Hf O Hf O O O O O O O O O O O Zr O Ge O Ge O O Ge Ge Zr O Ge O Ge O", "tags": "100100010010101110101101110110001101111000110010000000101110111110110000222121121221112121122211111112121211212221111122122112111222221221222122111111111111111111111111", "positions_angstrom": [[0.026, 4.552, 11.229], [7.977, 2.748, 6.803], [0.426, 9.484, 7.385], [3.869, 7.09, 17.418], [2.584, 2.646, 5.676], [4.185, 0.449, 6.137], [9.515, 9.741, 5.199], [2.204, 6.25, 10.024], [2.039, 4.202, 7.702], [7.746, 1.691, 7.999], [9.131, 2.148, 16.401], [6.371, 1.012, 7.542], [3.159, 1.859, 9.062], [0.568, 9.525, 5.759], [8.076, 3.672, 11.492], [5.071, 4.298, 9.077], [4.658, 4.717, 12.045], [9.56, 9.828, 8.173], [6.134, 10.172, 10.381], [1.297, 8.131, 5.262], [8.527, 5.959, 10.145], [3.844, 0.522, 9.685], [8.597, 4.931, 5.562], [8.759, 8.405, 12.013], [7.379, 1.973, 9.553], [3.301, 7.18, 10.919], [0.085, 3.268, 6.174], [5.821, 5.195, 16.03], [5.032, 3.997, 10.657], [8.351, 9.051, 7.418], [9.152, 0.88, 8.003], [5.559, 10.349, 6.795], [5.892, 4.254, 13.025], [2.55, 7.952, 12.169], [2.138, 6.81, 7.437], [2.255, 2.586, 10.217], [9.688, 9.315, 9.69], [6.389, 1.819, 12.027], [3.224, 4.209, 12.579], [9.245, 4.48, 8.146], [2.243, 1.184, 7.828], [7.773, 6.522, 7.513], [0.688, 0.286, 13.31], [3.074, 8.728, 13.496], [9.147, 3.828, 6.637], [1.614, 5.299, 5.379], [7.073, 3.158, 12.659], [8.038, 7.598, 5.176], [1.598, 0.23, 5.426], [6.657, 4.666, 8.772], [1.607, 3.85, 6.184], [4.051, 5.562, 8.695], [10.165, 6.702, 6.542], [6.602, 9.758, 5.655], [7.024, 0.973, 10.795], [1.216, 6.734, 6.102], [0.31, 10.049, 11.939], [4.624, 9.287, 13.376], [4.789, 9.709, 9.559], [2.69, 1.112, 6.258], [8.99, 5.002, 11.384], [2.047, 10.011, 13.834], [9.408, 9.652, 11.241], [4.045, 8.378, 10.112], [3.64, 8.169, 16.236], [8.066, 5.465, 8.693], [4.348, 2.909, 8.51], [8.443, 0.427, 11.343], [8.619, 6.443, 6.14], [5.19, 9.317, 8.027], [2.451, 5.576, 8.45], [8.099, 9.102, 5.806], [5.509, 3.955, 22.007], [4.04, 7.456, 23.394], [2.744, 2.209, 23.769], [1.661, 5.674, 20.159], [5.186, 9.206, 23.82], [4.154, 5.664, 19.54], [9.379, 5.752, 20.02], [8.039, 3.957, 21.817], [1.825, 3.967, 18.17], [6.626, 5.706, 22.298], [1.375, 2.209, 22.294], [2.127, 0.807, 18.144], [6.812, 5.7, 20.128], [9.903, 7.253, 14.457], [1.376, 9.208, 22.292], [7.279, 3.908, 15.973], [10.437, 2.206, 23.821], [3.242, 0.389, 19.782], [7.299, 4.547, 17.92], [2.745, 9.21, 23.767], [2.743, 5.712, 23.768], [4.039, 0.456, 23.397], [8.14, 4.122, 19.712], [6.461, 7.583, 18.283], [3.123, 3.83, 19.698], [7.38, 2.205, 20.037], [1.472, 2.266, 20.138], [3.941, 1.508, 16.027], [8.217, 0.37, 19.741], [2.789, 7.458, 21.81], [1.72, 9.31, 20.115], [5.184, 5.705, 23.819], [10.012, 9.636, 16.702], [7.994, 5.708, 23.773], [9.897, 0.76, 18.8], [0.376, 5.665, 18.478], [0.259, 3.958, 22.008], [4.257, 8.993, 19.444], [0.26, 7.458, 22.006], [10.438, 9.207, 23.82], [9.29, 7.457, 23.4], [9.788, 3.778, 18.584], [9.314, 9.069, 19.978], [2.97, 7.349, 19.63], [4.064, 2.13, 20.138], [10.082, 2.65, 14.713], [4.038, 3.955, 23.398], [8.04, 0.457, 21.815], [6.544, 2.114, 16.533], [7.996, 2.209, 23.774], [8.041, 7.456, 21.815], [5.525, 5.683, 17.964], [9.5, 7.334, 18.14], [6.627, 2.208, 22.299], [6.78, 9.315, 20.167], [7.194, 10.209, 14.763], [0.572, 4.337, 13.974], [2.789, 0.458, 21.811], [5.511, 0.458, 22.007], [9.292, 0.456, 23.398], [0.261, 0.457, 22.003], [1.374, 5.709, 22.294], [0.169, 9.033, 18.483], [5.186, 2.206, 23.824], [6.627, 9.207, 22.297], [0.607, 2.325, 18.25], [5.513, 7.456, 22.006], [9.289, 3.957, 23.401], [7.995, 9.21, 23.772], [8.16, 7.357, 19.662], [2.787, 3.958, 21.813], [10.436, 5.708, 23.822], [0.978, 1.902, 13.057], [2.61, 9.416, 16.576], [1.473, 7.478, 18.379], [4.467, 6.293, 11.665], [8.589, 5.744, 12.759], [7.948, 2.899, 14.018], [5.154, 8.828, 16.052], [3.109, 7.691, 14.764], [0.818, 5.806, 16.485], [8.504, 0.237, 16.197], [6.917, 7.581, 14.036], [5.99, 9.02, 14.487], [7.38, 10.184, 17.914], [2.465, 0.675, 16.401], [1.152, 1.83, 16.052], [9.928, 0.543, 14.323], [5.859, 9.298, 18.574], [5.032, 2.002, 17.354], [1.553, 3.481, 11.884], [4.949, 0.482, 18.342], [10.439, 5.66, 15.046], [9.112, 4.592, 15.54], [8.518, 7.362, 13.368], [4.635, 3.573, 18.07]]}, "structure_after_r2SCAN": {"cell_angstrom": [10.5, 10.5, 29.0], "elements": "O O O O O O O O O Si O O Si Si O Si Si Si O O O O O O O Si O O O O O Si O O O O O O O O O O Si Si Si O Si O O O Si O O O Si Si O O Si Si Si O Si O Si Si O O Si O Si Si O Hf O O O O O O O Hf Hf O O O Hf Hf O Hf O O O Hf Hf O Hf O O O Hf O O O O O O Hf O O O O Hf O O Hf O Hf Hf O O O O Hf O Hf O O O O O Hf O Hf Hf O Hf Hf O Hf O Hf O O O O O O O O O O O Zr O Ge O Ge O O Ge Ge Zr O Ge O Ge O", "tags": "100100010010101110101101110110001101111000110010000000101110111110110000222121121221112121122211111112121211212221111122122112111222221221222122111111111111111111111111", "positions_angstrom": [[0.027, 4.561, 11.169], [7.977, 2.748, 6.803], [0.426, 9.484, 7.385], [3.78, 7.019, 17.296], [2.584, 2.646, 5.676], [4.185, 0.449, 6.137], [9.515, 9.741, 5.199], [2.192, 6.236, 10.009], [2.039, 4.202, 7.702], [7.746, 1.691, 7.999], [9.099, 2.107, 16.321], [6.371, 1.012, 7.542], [3.164, 1.859, 9.064], [0.568, 9.525, 5.759], [8.077, 3.656, 11.448], [5.068, 4.296, 9.066], [4.644, 4.716, 12.038], [9.56, 9.828, 8.173], [6.136, 10.148, 10.366], [1.297, 8.131, 5.262], [8.521, 5.968, 10.137], [3.848, 0.518, 9.681], [8.597, 4.931, 5.562], [8.701, 8.397, 11.992], [7.363, 1.971, 9.543], [3.279, 7.178, 10.9], [0.085, 3.268, 6.174], [5.744, 5.144, 15.913], [5.017, 4.011, 10.643], [8.351, 9.051, 7.418], [9.152, 0.88, 8.003], [5.559, 10.349, 6.795], [5.901, 4.256, 12.988], [2.479, 7.966, 12.101], [2.138, 6.81, 7.437], [2.266, 2.598, 10.209], [9.658, 9.284, 9.675], [6.353, 1.815, 11.979], [3.228, 4.176, 12.58], [9.245, 4.48, 8.146], [2.243, 1.184, 7.828], [7.773, 6.522, 7.513], [0.653, 0.28, 13.246], [3.013, 8.727, 13.429], [9.147, 3.828, 6.637], [1.614, 5.299, 5.379], [7.057, 3.144, 12.604], [8.038, 7.598, 5.176], [1.598, 0.23, 5.426], [6.657, 4.666, 8.772], [1.607, 3.85, 6.184], [4.051, 5.562, 8.695], [10.165, 6.702, 6.542], [6.602, 9.758, 5.655], [7.012, 0.957, 10.776], [1.216, 6.734, 6.102], [0.291, 10.006, 11.893], [4.565, 9.265, 13.296], [4.785, 9.699, 9.558], [2.69, 1.112, 6.258], [8.99, 4.988, 11.354], [2.011, 10.022, 13.792], [9.374, 9.628, 11.223], [4.051, 8.362, 10.1], [3.562, 8.121, 16.144], [8.066, 5.465, 8.693], [4.345, 2.907, 8.498], [8.434, 0.423, 11.325], [8.619, 6.443, 6.14], [5.19, 9.317, 8.027], [2.451, 5.576, 8.45], [8.099, 9.102, 5.806], [5.406, 3.907, 21.888], [3.936, 7.408, 23.275], [2.641, 2.161, 23.65], [1.57, 5.623, 20.048], [5.083, 9.157, 23.7], [4.054, 5.61, 19.419], [9.284, 5.707, 19.899], [7.936, 3.909, 21.698], [1.731, 3.916, 18.061], [6.523, 5.657, 22.178], [1.272, 2.16, 22.175], [2.103, 0.807, 18.028], [6.722, 5.644, 20.011], [9.825, 7.235, 14.433], [1.273, 9.159, 22.173], [7.21, 3.88, 15.877], [10.334, 2.157, 23.702], [3.181, 0.352, 19.675], [7.232, 4.524, 17.803], [2.642, 9.162, 23.648], [2.64, 5.663, 23.649], [3.936, 0.407, 23.278], [8.049, 4.067, 19.598], [6.375, 7.533, 18.166], [3.034, 3.778, 19.587], [7.288, 2.155, 19.918], [1.398, 2.212, 20.018], [3.904, 1.43, 15.901], [8.133, 0.324, 19.627], [2.686, 7.409, 21.69], [1.642, 9.27, 19.987], [5.081, 5.657, 23.7], [9.97, 9.623, 16.612], [7.89, 5.66, 23.654], [9.829, 0.708, 18.719], [0.287, 5.608, 18.382], [0.156, 3.91, 21.888], [4.177, 8.94, 19.313], [0.157, 7.41, 21.887], [10.334, 9.159, 23.7], [9.187, 7.409, 23.28], [9.701, 3.704, 18.505], [9.218, 9.018, 19.878], [2.882, 7.302, 19.518], [3.996, 2.093, 20.036], [10.034, 2.626, 14.641], [3.935, 3.906, 23.278], [7.936, 0.409, 21.696], [6.494, 2.08, 16.428], [7.892, 2.161, 23.655], [7.938, 7.408, 21.696], [5.425, 5.623, 17.844], [9.407, 7.297, 18.027], [6.524, 2.159, 22.18], [6.686, 9.275, 20.046], [7.157, 10.118, 14.665], [0.531, 4.317, 13.885], [2.686, 0.409, 21.692], [5.408, 0.409, 21.888], [9.189, 0.408, 23.279], [0.157, 0.409, 21.884], [1.271, 5.66, 22.174], [0.085, 8.978, 18.394], [5.083, 2.158, 23.705], [6.524, 9.158, 22.178], [0.528, 2.266, 18.129], [5.41, 7.408, 21.887], [9.186, 3.908, 23.282], [7.892, 9.161, 23.653], [8.065, 7.311, 19.542], [2.684, 3.909, 21.694], [10.333, 5.659, 23.703], [0.946, 1.884, 12.967], [2.553, 9.372, 16.503], [1.386, 7.422, 18.275], [4.421, 6.29, 11.669], [8.591, 5.72, 12.73], [7.922, 2.836, 13.95], [5.079, 8.768, 15.956], [3.032, 7.663, 14.668], [0.764, 5.753, 16.399], [8.456, 0.198, 16.098], [6.826, 7.508, 13.941], [5.923, 8.959, 14.404], [7.313, 10.125, 17.788], [2.417, 0.627, 16.288], [1.116, 1.784, 15.933], [9.873, 0.528, 14.228], [5.784, 9.247, 18.45], [4.972, 1.946, 17.238], [1.542, 3.496, 11.87], [4.899, 0.445, 18.252], [10.381, 5.627, 14.964], [9.066, 4.544, 15.449], [8.453, 7.336, 13.331], [4.546, 3.517, 17.94]]}, "run_times": ["melt and quench of 2 cells with the learned potential PET-MAD, 64 runs (168 atoms): 2,061 to 5,232 s each on 4 vCPUs (AMD EPYC, Intel Xeon).", "r²SCAN relaxation, 128 runs (168 atoms): 105 to 713 s each on 16 vCPUs (AMD EPYC, Intel Xeon).", "HSE06 single point, 3 runs (168 atoms): 410 to 518 s each on 16 vCPUs (AMD EPYC)."]}